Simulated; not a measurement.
{"formula": "SrTaAsO6", "space_group": "P312", "property": "Seebeck coefficient against doping and temperature", "of": {"carriers": "holes"}, "method": {"name": "Boltzmann equation at a constant relaxation time, on HSE06's bands with spin–orbit coupling, as our own script fitted them to its levels and r²SCAN's", "program": "The DFT code and BoltzTraP2 26.3.1", "known_error": "In our only tests with gaps over 1 eV in r²SCAN, on three oxides and TiCoSb, whose gaps reach 2.2 eV, it fell short of all 14 measured coefficients, typically by a third."}, "notes": ["BoltzTraP2 interpolated the bands from 93 k-points that symmetry leaves distinct, and misses further points near the edges by about 2 meV.", "Each mass is that of one parabolic band with as many holes and the same conductivity or Seebeck coefficient.", "The values without an axis are for grains of all orientations side by side.", "While one sign of carrier conducts, the coefficient depends on how the relaxation time changes with energy, and not on its length. The second set of values has scattering in proportion to the density of states, which in doped crystals missed measurements by more, nearly always falling short, and sometimes had the wrong sign.", "Doping only moves the Fermi level in the static crystal's bands, which is crude at 10²¹ per cm³. Phonon drag and polarons are left out, and whether the crystal can be so doped or so heated isn't calculated.", "The remaining notes are on the crystal's structure and ground state.", "In a wide-gap oxide of Ti, V, Nb, Ta, Mo or W, the gap in r²SCAN is typically 0 to 15% below the measured edge of absorption, by our tests."], "caution": "Some of these results are doubtful; see the notes after them.", "values": {"net_doping_per_cm3": [1e+18, 1e+19, 1e+20, 1e+21], "seebeck_coefficient_microvolt_per_K": {"300 K": [799, 601, 403, 208], "600 K": [853, 654, 456, 257], "900 K": [885, 687, 489, 290]}, "seebeck_coefficient_with_scattering_by_density_of_states_microvolt_per_K": {"300 K": [756, 558, 361, 177], "600 K": [848, 649, 451, 257], "900 K": [890, 692, 494, 297]}, "seebeck_coefficient_by_axis_microvolt_per_K": {"a": {"300 K": [808, 610, 412, 220], "600 K": [874, 676, 478, 280], "900 K": [909, 710, 512, 314]}, "c": {"300 K": [791, 593, 395, 197], "600 K": [826, 628, 429, 228], "900 K": [849, 650, 452, 252]}}, "conductivity_over_relaxation_time_1e18_per_ohm_m_s": {"300 K": [0.0036, 0.036, 0.36, 3.4], "600 K": [0.0026, 0.026, 0.26, 2.5], "900 K": [0.0021, 0.021, 0.21, 2.0]}, "conductivity_over_relaxation_time_by_axis_1e18_per_ohm_m_s": {"a": {"300 K": [0.0026, 0.026, 0.26, 2.4], "600 K": [0.0021, 0.021, 0.21, 2.1], "900 K": [0.0019, 0.019, 0.19, 1.9]}, "c": {"300 K": [0.0056, 0.056, 0.55, 5.2], "600 K": [0.0035, 0.035, 0.35, 3.3], "900 K": [0.0025, 0.025, 0.25, 2.3]}}, "fermi_level_below_the_valence_band_top_eV": {"300 K": [-0.18, -0.12, -0.06, 0.0], "600 K": [-0.42, -0.3, -0.18, -0.05], "900 K": [-0.67, -0.49, -0.31, -0.12]}, "conductivity_mass_in_electron_masses": {"300 K": [7.9, 7.9, 7.9, 8.4], "600 K": [11, 11, 11, 11], "900 K": [13, 13, 13, 14]}, "seebeck_mass_in_electron_masses": {"300 K": [11, 11, 11, 10], "600 K": [8.1, 8.1, 8.0, 7.8], "900 K": [6.9, 6.9, 6.9, 6.8]}, "highest_power_factor_over_relaxation_time_1e10_W_per_m_K2_s": {"300 K": 15, "600 K": 16, "900 K": 17}, "doping_at_that_power_factor_per_cm3": {"300 K": 1e+21, "600 K": 1e+21, "900 K": 1e+21}, "seebeck_coefficient_at_that_power_factor_microvolt_per_K": {"300 K": 208, "600 K": 257, "900 K": 290}, "gap_of_these_bands_eV": 4.36}, "structure": {"cell": {"a": 5.128, "c": 5.345}, "sites": [["Sr", "1a", 0, 0, 0], ["Ta", "1d", "1/3", "2/3", 0.5], ["As", "1f", "2/3", "1/3", 0.5], ["O", "6l", 0.3939, 0.0208, 0.3023]], "relaxed_in": "r²SCAN", "starting_structure": "a calculated one from the Alexandria database"}, "ground_state": {"method": "r²SCAN", "program": "dft", "energy_above_hull_meV_per_atom": 71, "magnetic_order": "none"}, "notes_on_the_results": {"notes": ["The holes are so heavy that they may hop rather than move in bands, which the calculation assumes.", "The bands are r²SCAN's, corrected by a fit to HSE06's own levels at 44 k-points. Near the edges the fit misses a point that is left out of it by about 4 meV, on average.", "The bands have a gap of 4.36 eV, against a gap of 3.23 eV in r²SCAN with spin–orbit coupling.", "Within 0.3 eV of their top, the valence bands have maxima at M (3 valleys), at A (one valley, 0.04 eV lower), at a point near k = (0, 0, 0.08) (2 valleys, in one spin–orbit branch, 0.09 eV lower), at Γ (one valley, in one spin–orbit branch, 0.11 eV lower) and further off at other points. Here k is in the reciprocal axes of the conventional cell. Valleys with a barrier of under 15 meV between them count as one. Where the coupling parts the spins, a valley that is named for a point may lie beside it.", "The highest power factor is sought among the dopings of 10¹⁷ to 10²¹ per cm³ that give the coefficient the carriers' own sign, and leave the Fermi level within 0.5 eV of the gap. At 300, 600 and 900 K it is still rising at one of those limits."]}, "run_times": {"this_property": ["r²SCAN+SOC single point with band energies, 2 runs (9 atoms, 81 k-points): 20 s (bands at 55 k-points) and 27 s (bands at 72 k-points) on 16 vCPUs (Intel Xeon).", "r²SCAN+SOC single point with band energies, 3 runs (9 atoms, 81 k-points): from 19 s (bands at 4 k-points) to 25 s (bands at 13 k-points) on 4 vCPUs (Intel Xeon), summing to 65 s.", "Gaussian-process model of a hybrid's correction to the bands, 3 runs: 1 to 2 s each on 4 vCPUs (AMD EPYC), summing to 5 s.", "HSE06+SOC single point with band energies, 2 runs (9 atoms, 4×4×4 k-mesh, light settings): 2.6 min (bands at 13 k-points) and 2.9 min (bands at 18 k-points) on 16 vCPUs (Intel Xeon).", "BoltzTraP2, band interpolation and Boltzmann transport (9 atoms, 18 bands, 93 irreducible k-points): 10 s on 4 vCPUs (AMD EPYC).", "BoltzTraP2, band interpolation and search for valleys (9 atoms, 18 bands, 93 irreducible k-points): 3 s on 4 vCPUs (AMD EPYC).", "Together these used 1.8 vCPU-hours."]}}